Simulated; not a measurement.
{"formula": "Ca3ZrSi2O9", "space_group": "P2_1/c", "property": "the electronic and static permittivities, Born charges and optical vibrations at Γ", "method": {"name": "the dielectric response, starting from the crystal as relaxed in r²SCAN0", "program": "our DFT code", "run_in": "r²SCAN0", "as_run": ["Our DFT code calculated the response to a field and the vibrations at Γ by perturbation theory in r²SCAN0, for the relaxed crystal. The force constants come from a coarser k-mesh than usual, and are corrected by the change that r²SCAN shows between the two."], "by_quantity": ["birefringence: r²SCAN0, of the electrons alone, at long wavelengths; in size", "refractive index: r²SCAN0, of the electrons alone, at long wavelengths"], "in_general": "Perturbation theory gives the electronic permittivity and, except in most magnets, the Born charges. Where it can't take the ground state's functional, another stands in. Harmonic vibrations give the ions' part. Against measurements, r²SCAN's electronic permittivity was typically 5% off (HSE06's 2%), at worst 31% high or 66% low, and the top frequency 3%. Across 120 crystals, r²SCAN's static permittivity was typically 4% off below 20, and 21% above. Our DFT code gives the electrons' response and force constants. A repeat uses VASP. Our own scripts take slopes where runs give only forces or Berry phases, impose symmetry and sum rules, find the modes, and apply Gonze and Lee's formulas."}, "notes": ["Our DFT code calculated the response to a field and the vibrations at Γ by perturbation theory in r²SCAN0, for the relaxed crystal. The force constants come from a coarser k-mesh than usual, and are corrected by the change that r²SCAN shows between the two."], "values": {"electronic_permittivity": 2.89, "static_permittivity": 10.7, "refractive_index": 1.7, "birefringence": 0.024, "lowest_optical_vibration_at_Γ_in_cm⁻¹": 87, "highest_vibration_at_Γ_without_the_longitudinal_shift_in_cm⁻¹": 1081, "highest_vibration_at_Γ_with_the_longitudinal_shift_in_cm⁻¹": 1124}, "structure": {"cell": {"a": 7.345, "b": 10.134, "c": 10.391, "beta": 91.11}, "sites": [["Ca", "4e", 0.1184, 0.1718, 0.0878], ["Ca", "4e", 0.3649, 0.079, 0.3871], ["Ca", "4e", 0.3729, 0.6952, 0.4007], ["Zr", "4e", 0.1226, 0.5637, 0.1152], ["Si", "4e", 0.1677, 0.6235, 0.6836], ["Si", "4e", 0.402, 0.1354, 0.8085], ["O", "4e", 0.0857, 0.0041, 0.2535], ["O", "4e", 0.0943, 0.1109, 0.5107], ["O", "4e", 0.1069, 0.7361, 0.2429], ["O", "4e", 0.1419, 0.6185, 0.5315], ["O", "4e", 0.3063, 0.4996, 0.2628], ["O", "4e", 0.3416, 0.6082, 0.0158], ["O", "4e", 0.3562, 0.2351, 0.2243], ["O", "4e", 0.3793, 0.1683, 0.9575], ["O", "4e", 0.3833, 0.6065, 0.7263]], "relaxed_in": "r²SCAN0", "starting_structure": "a measured one from the Crystallography Open Database"}, "notes_on_the_results": {"notes": ["Electronic permittivity ε∞, with the ions held: 2.85 along b, and from 2.89 to 2.93 in the plane of a and c, with a mean of 2.89. Well below the gap and above the vibrations, the mean gives a refractive index of 1.700, and the birefringence is 0.024.", "Born charges in e, as means over directions, with their range over an element's sites: Ca +2.33 to +2.44, Zr +4.74, Si +3.14, O −2.23 to −1.86.", "Static permittivity, with the ions free and the cell held: 11.2 along b, and from 9.31 to 11.6 in the plane of a and c, with a mean of 10.7. Of the 7.79 that the ions add to the mean, 0.75 comes from the vibration at 97 cm⁻¹ (kinetic energy 56% O and 31% Ca). The polar vibrations' mean frequency, weighted by what each adds and taken over inverse squares, is 180 cm⁻¹.", "Optical vibrations at Γ, without the longitudinal shift, run from 87 to 1081 cm⁻¹, and number 177. The lowest one's kinetic energy is 41% O, 35% Ca and 20% Zr, and the highest one's 59% O and 40% Si. With the field that a long polar wave brings, the highest frequency in any direction is 1124 cm⁻¹."]}, "run_times": {"this_calculation": ["Our DFT code, r²SCAN0 DFPT Γ-point phonons with their ground state (60 atoms, 6 k-points): 2.7 h on 32 vCPUs (AMD EPYC).", "Our DFT code, r²SCAN DFPT Γ-point phonons with their ground state, 2 runs (60 atoms): 2.2 min (6 k-points) and 2.5 min (12 k-points) on 16 vCPUs (AMD EPYC).", "Our DFT code, r²SCAN0 single point (60 atoms, 4 k-points): 47 s on 16 vCPUs (AMD EPYC).", "Our DFT code, r²SCAN0 DFPT permittivity and Born charges with their ground state (60 atoms, 4 k-points): 13 min on 32 vCPUs (Intel Xeon).", "Together these used 95 vCPU-hours."]}}